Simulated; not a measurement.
{"subject": "Diffusion of one Mo adatom on Cu(100) with Si in a quarter of its top layer", "series": ["Adatoms on Cu(100) with Si in a quarter of its top layer, in which the adatom changes", "Mo adatoms on Cu(100), with a solute in a quarter of its top layer, in which the solute changes"], "substrate": "The cell has Cu₇₆Si₄ and one adatom, in 10.07 × 10.07 Å at 90°, and is 22.6 Å high. It was cut from the fcc crystal (a = 3.561 Å in r²SCAN+rVV10), with close-packed rows along x, and its lowest 32 atoms are held. The added element's arrangement is a chosen model, p(2×2), and wasn't compared with others, such as mixed, clustered or misfitted ones. The clean slab was relaxed in each semilocal method, also from one random shake, which found nothing lower by over 0.02 eV. No other reconstruction was tried, whatever the real face does.", "method": {"r²SCAN+rVV10": "Plane-wave PAW in the DFT code, with a cutoff of 450 eV (the middle of a smooth one), 3 × 3 k-points centred on Γ, Gaussian smearing of 0.15 eV extrapolated to zero, and a dipole correction. Spin is collinear, with a free moment. Each site and saddle is converged to 0.03 eV/Å on DFT's own forces, and each saddle's DFT curvature along its path is negative or nearly zero, unless a doubt says otherwise. Forces had an SCF tolerance of 1e-6 eV an atom, which is looser than the default. Each energy had the default, and the program's search for lower electronic states.", "PBEsol": "Converged in the same way at its own lattice constant (+0.1%), with a cutoff of 420 eV. Its points began at r²SCAN+rVV10's, and it had no search of its own for other sites or paths.", "RPBE": "Converged in the same way at its own lattice constant (+3.2%), with a cutoff of 420 eV. Its points began at r²SCAN+rVV10's, and it had no search of its own for other sites or paths.", "search": "The learned potential PET-MAD-S v1.6.0 and then PET-OMat-S v1.0.0, corrected to this case's 21 r²SCAN+rVV10 points, proposed the structures. From 9 unlike places it found 1 site and traced 2 paths between sites, and 5 exchanges with one surface atom, of which DFT followed the lowest if it came within about 0.6 eV of the hops. Every energy here is DFT's, but which sites a saddle joins, and the stability of each point in other directions, rest on that corrected potential.", "left_out": "The energies have no zero-point or thermal part, and no spin–orbit coupling. The cell is neutral, and the surface has no defects but those named."}, "known_errors": ["No measurement on a strained, capped, alloyed or partly covered metal was compared. Against 87 measured barriers on flat faces, mostly of metals, r²SCAN+rVV10's median error is 26% (0.08 eV), more often too high than too low, which misses our mark of 20%. Between cases that share an adatom or a substrate and differ by over 0.1 eV, it has the right order in 169 of 186 pairs, with a mean error of 47% of the mean difference. The measurements have errors too, and those of different laboratories sometimes differ severalfold. On the 67 that all three have, the median errors are 25% in r²SCAN+rVV10, 26% in PBEsol and 19% in RPBE.", "Against 26 measured adsorption energies of metal atoms, nearly all on metals, r²SCAN+rVV10's median error is 26% (0.53 eV; always guessing the measured median gives 15%), and it binds too strongly in 21. That misses our mark of 10%.", "A harder search from other starts, begun on another potential, was made for 24 random cases of this sort. It changed none of 31 barriers by over 0.03 eV, and 2 more had a value in only one of the searches. Rearranged structures are only met by chance, and it met one over 0.1 eV below the usual search's lowest in 1 of those cases. In one its lowest site was 1.6 eV (20%) higher.", "In 15 random cases on flat metals, two more layers with a finer k-mesh and more vacuum changed barriers by a mean of 0.01 eV (2% of their mean size) and at most 0.03 eV, and adsorption energies by a mean of 0.04 eV (1% or less of their mean size) and at most 0.14 eV. In 1 case the larger cell gave no barrier. In one more the two cells' lowest sites were unlike structures, 2.8 eV apart.", "In 11 random cases on flat metals, a wider cell changed barriers by a mean of 0.01 eV (3% of their mean size) and at most 0.07 eV, and adsorption energies by a mean of 0.04 eV (1% of their mean size) and at most 0.11 eV. In one more the two cells' lowest sites were unlike structures, 1.1 eV apart."], "meanings": "An adsorption energy is from the clean slab and the free atom, and is negative where the atom binds. A barrier for hopping is the highest saddle on the lowest route that was found from the adatom's lowest site to a copy of it, less that site's energy. A structure counts as rearranged, and not as a site, if an atom of the slab has left its place, or if the adatom lies over 2 Å below where it would touch the slab from above (by covalent radii). In an exchange the adatom takes a surface atom's place, and that atom becomes the adatom. Its barrier also counts from the lowest site.", "doubts": ["Some of these results are doubtful; see the notes after them."], "energies_eV": {"barrier for hopping, in the easiest direction": {"r²SCAN+rVV10": 0.759, "PBEsol": 1.053, "RPBE": 0.969}, "barrier for exchange with a surface atom": {"r²SCAN+rVV10": 0.332, "PBEsol": 0.121, "RPBE": 0.046}, "adsorption energy": {"r²SCAN+rVV10": -2.76, "PBEsol": -3.426, "RPBE": -2.503}, "energy after an exchange, from the adatom's lowest site": {"r²SCAN+rVV10": -0.957}, "adsorption energy in the rearranged structure": {"r²SCAN+rVV10": -3.716}}, "agreement_between_methods": ["The barrier for hopping spans 0.294 eV among these 3 methods, or 32% of their mean size.", "The adsorption energy spans 0.923 eV among these 3 methods, or 32% of their mean size.", "Of the easiest hop and exchange, exchange is lower in r²SCAN+rVV10, PBEsol and RPBE.", "They agree on the sign of each energy that more than one of them gives."], "rates_per_second": {"about": "At 25, 100, 250 and 400 °C, for crossing one copy of that saddle from the site that its barrier counts from, by transition-state theory with no tunnelling or recrossing. Every method takes r²SCAN+rVV10's prefactors, which treat the adatom alone, on a held slab, as a quantum harmonic oscillator. The prefactors haven't been checked against measurements, and an error of 0.1 eV in a barrier changes a rate 49-fold at 25 °C and 5.6-fold at 400 °C.", "hopping, in the easiest direction": {"prefactor": "3.9e12, 3.9e12, 3.9e12, 3.9e12 (from vibrations of 2.8, 3.0 and 4.2 THz at the site, and 2.3 and 3.9 THz across the saddle)", "r²SCAN+rVV10": "5.8e-1, 2.2e2, 1.9e5, 8.1e6", "PBEsol": "6.3e-6, 2.4e-2, 2.8e2, 5.1e4", "RPBE": "1.6e-4, 3.2e-1, 1.8e3, 2.2e5", "fastest_over_slowest": "9.3e4, 9.3e3, 6.8e2, 1.6e2"}, "exchange with a surface atom": {"prefactor": "3.9e12, 3.9e12, 3.9e12, 3.9e12 (assumed to be that for hopping in the easiest direction, so these rates may be tenfold off or more)", "note": "The barrier is under 3 kT from 25 °C in RPBE, and from 250 °C in PBEsol. The motion is then no longer by separate hops, and the rate is only a scale.", "r²SCAN+rVV10": "9.6e6, 1.3e8, 2.5e9, 1.3e10", "PBEsol": "3.6e10, 9.1e10, 2.7e11, 4.8e11", "RPBE": "6.6e11, 9.4e11, 1.4e12, 1.8e12", "fastest_over_slowest": "6.8e4, 7.3e3, 5.7e2, 1.4e2"}}, "routes_in_r²SCAN+rVV10": {"barrier for hopping, in the easiest direction": "Routes of this height span the whole plane. On the corrected potential one of them has 2 moves, of 2.8 and 2.3 Å, and advances by (0.0, -5.0) Å.", "barrier for exchange with a surface atom": "On the corrected potential the Si atom that is pushed out ends 3.4 Å from where the adatom was."}, "sites_and_saddles_in_r²SCAN+rVV10": {"lowest site": {"place": "0.2 Å from a fourfold hollow", "nearest_neighbours_A": "1 Si at 2.46, 2 Cu at 2.60, 1 Cu at 2.65", "height_over_the_clean_slab's_outermost_atom_A": 1.77, "most_displaced_atom_of_the_slab": "Cu, by 0.15 Å", "adatom's_Bader_charge_e": 0.32, "adatom's_Hirshfeld_moment_muB": 3.62, "cell's_moment_muB": 4.23, "change_in_the_work_function_eV": -0.59, "atoms_around_the_adatom_A": "Mo 0.00 0.00 0.00; Si 1.20 1.20 -1.78; Cu 1.16 -1.54 -1.76; Cu -1.54 1.16 -1.76; Cu -1.39 -1.38 -1.78; Cu -0.11 -0.11 -3.52"}, "saddle of the hop": {"energy_over_the_lowest_site_eV": 0.759, "place": "a bridge", "nearest_neighbours_A": "1 Cu at 2.51, 1 Cu at 2.52", "height_over_the_clean_slab's_outermost_atom_A": 2.01, "most_displaced_atom_of_the_slab": "Cu, by 0.12 Å", "adatom's_Bader_charge_e": 0.4, "adatom's_Hirshfeld_moment_muB": 4.38, "cell's_moment_muB": 4.84, "change_in_the_work_function_eV": -0.62, "adatom's_rough_share_of_the_motion_along_the_path": 0.92, "atoms_around_the_adatom_A": "Mo 0.00 0.00 0.00; Cu 0.00 -1.25 -2.18; Cu 0.00 1.40 -2.10; Cu 2.48 -1.21 -1.95; Cu -2.48 -1.21 -1.95; Si 2.48 1.30 -2.01; Si -2.48 1.30 -2.01; Cu 1.28 0.07 -3.83; Cu -1.28 0.07 -3.84"}, "saddle of the exchange": {"energy_over_the_lowest_site_eV": 0.332, "nearest_neighbours_A": "1 Si at 2.35, 2 Cu at 2.44, 1 Cu at 2.73, 1 Cu at 2.89", "height_over_the_clean_slab's_outermost_atom_A": 1.14, "most_displaced_atom_of_the_slab": "Si, by 1.27 Å, with its neighbours 2 Cu at 2.24, 1 Mo at 2.35, 1 Cu at 2.36, 1 Cu at 2.39 Å", "adatom's_Bader_charge_e": 0.32, "adatom's_Hirshfeld_moment_muB": 2.74, "cell's_moment_muB": 3.21, "change_in_the_work_function_eV": -0.19, "adatom's_rough_share_of_the_motion_along_the_path": 0.33, "atoms_around_the_adatom_A": "Mo 0.00 0.00 0.00; Si 1.59 1.59 -0.68; Cu 0.78 -2.00 -1.17; Cu -2.00 0.78 -1.16; Cu -1.75 -1.75 -1.15; Cu -0.48 -0.48 -2.81; Cu -0.41 1.98 -2.75; Cu 1.98 -0.41 -2.75; Cu 3.58 0.64 -1.03; Cu 0.64 3.58 -1.03; Cu -1.81 3.26 -1.17; Cu 3.26 -1.81 -1.17; Cu 2.04 2.04 -2.98"}, "end of the exchange": {"energy_over_the_lowest_site_eV": -0.957, "nearest_neighbours_A": "1 Si at 2.36, 1 Cu at 2.59, 2 Cu at 2.60, 2 Cu at 2.61, 1 Cu at 2.67, 2 Cu at 2.74", "height_over_the_clean_slab's_outermost_atom_A": 0.15, "most_displaced_atom_of_the_slab": "Si, by 2.38 Å, with its neighbours 1 Cu at 2.32, 2 Cu at 2.35, 1 Mo at 2.36 Å", "place": "in the place of the atom that it pushed out", "adatom's_Bader_charge_e": 0.36, "adatom's_Hirshfeld_moment_muB": 1.17, "cell's_moment_muB": 1.33, "change_in_the_work_function_eV": 0.24, "atoms_around_the_adatom_A": "Mo 0.00 0.00 0.00; Si 1.38 1.38 1.33; Cu -1.19 -1.19 -1.98; Cu -2.59 0.11 -0.16; Cu 0.11 -2.59 -0.16; Cu 1.33 -1.16 -1.92; Cu -1.16 1.33 -1.92; Cu 1.34 1.34 -1.88; Cu 0.10 2.74 -0.09; Cu 2.74 0.10 -0.09; Cu -2.36 -2.36 -0.18; Cu 2.56 -2.37 -0.18; Cu -2.37 2.57 -0.18; Cu 0.09 0.09 -3.73; Cu 2.66 2.67 -0.11"}}, "clean_surface": {"work_function_eV": {"r²SCAN+rVV10": 4.64, "PBEsol": 4.64, "RPBE": 4.36}, "top_layer's_d_band_centre_from_the_Fermi_level_eV": {"r²SCAN+rVV10": {"Cu": -2.78}}}, "free_atom": {"moment_muB": {"r²SCAN+rVV10": 6.0, "PBEsol": 6.0, "RPBE": 6.0}}, "notes_on_the_results": {"doubts": ["The search met a structure in which the atom has gone beneath the surface, or displaced or reacted with its atoms, and which is 0.96 eV lower in r²SCAN+rVV10. So any barriers are those of a metastable adatom. In r²SCAN+rVV10 that structure is the exchange's end.", "The methods give the adatom unlike spins at its lowest site, with 3.6 μB in r²SCAN+rVV10, 2.3 μB in PBEsol and 2.9 μB in RPBE."]}, "run_times": ["r²SCAN+rVV10 relaxation of a bulk metal in the DFT code (1 atoms): 8 s on 8 vCPUs (AMD EPYC).", "r²SCAN+rVV10 relaxation of a clean slab (80 atoms): 371 s on 16 vCPUs (AMD EPYC).", "search for sites and paths on the learned potential PET-MAD-S v1.6.0 (81 atoms): 811 s on 8 vCPUs (AMD EPYC).", "r²SCAN+rVV10 single points that steer the search in the DFT code, 7 runs (81 atoms): 193 to 401 s each on 16 vCPUs (AMD EPYC, Intel Xeon).", "search for sites and paths on the learned potential PET-OMat-S v1.0.0, corrected to the DFT points so far, 3 runs (81 atoms): 101 to 253 s each on 8 vCPUs (AMD EPYC).", "r²SCAN+rVV10 points that settle a minimum, and its search for lower states, in the DFT code, 2 runs (81 atoms): 384 to 756 s each on 16 vCPUs (AMD EPYC, Intel Xeon).", "r²SCAN+rVV10 points that settle a saddle, and its search for lower states, in the DFT code, 2 runs (81 atoms): 744 to 892 s each on 16 vCPUs (Intel Xeon).", "r²SCAN+rVV10 single point of a clean slab, with the search for lower states, in the DFT code (80 atoms): 355 s on 16 vCPUs (AMD EPYC).", "r²SCAN+rVV10 states of a free atom in the DFT code (1 atoms): 25 s on 8 vCPUs (AMD EPYC).", "r²SCAN+rVV10 single points for the adatom's vibrations in the DFT code, 2 runs (81 atoms): 538 to 542 s each on 16 vCPUs (AMD EPYC).", "PBEsol relaxation of a bulk metal in the DFT code (1 atoms): 7 s on 8 vCPUs (AMD EPYC).", "PBEsol relaxation of a clean slab, 2 runs (80 atoms): 21 to 216 s each on 16 vCPUs (AMD EPYC).", "PBEsol single point of a clean slab, with the search for lower states, in the DFT code (80 atoms): 249 s on 16 vCPUs (AMD EPYC).", "PBEsol states of a free atom in the DFT code (1 atoms): 10 s on 8 vCPUs (AMD EPYC).", "PBEsol points that settle a minimum, and its search for lower states, in the DFT code (81 atoms): 260 s on 16 vCPUs (AMD EPYC).", "PBEsol points that settle a saddle, and its search for lower states, in the DFT code, 2 runs (81 atoms): 405 to 555 s each on 16 vCPUs (AMD EPYC).", "RPBE relaxation of a bulk metal in the DFT code (1 atoms): 6 s on 8 vCPUs (AMD EPYC).", "RPBE relaxation of a clean slab, 2 runs (80 atoms): 19 to 219 s each on 16 vCPUs (AMD EPYC).", "RPBE single point of a clean slab, with the search for lower states, in the DFT code (80 atoms): 231 s on 16 vCPUs (AMD EPYC).", "RPBE states of a free atom in the DFT code (1 atoms): 9 s on 8 vCPUs (AMD EPYC).", "RPBE points that settle a minimum, and its search for lower states, in the DFT code (81 atoms): 389 s on 16 vCPUs (AMD EPYC).", "RPBE points that settle a saddle, and its search for lower states, in the DFT code, 2 runs (81 atoms): 404 to 609 s each on 16 vCPUs (AMD EPYC, Intel Xeon)."]}